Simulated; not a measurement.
{"formula": "RhZn2In", "space_group": "I-4m2", "property": "Bader charges", "method": {"name": "r²SCAN, with Bader's analysis of the density", "program": "our DFT code", "known_error": "In our tests on over 100 crystals, our DFT code's and VASP's mean charges of an element differed by 0.01 e in the median, and by about 0.3 e at most, in perchlorates, where our DFT code's match a calculation with all the electrons."}, "notes": ["Sites are numbered by element in the order of the structure's list, and are given only where an element's atoms differ by 0.05 e or more.", "A Bader charge is not an oxidation state: in a salt it's usually smaller, and in an alloy it also counts how the atoms share the space.", "Our own script averages the atoms' charges, and gives any maximum of the density on a bond between two like atoms of a non-metal or metalloid to those atoms.", "Electrons between the atoms, as in an electride, count as an atom's unless the density has a maximum there."], "values": {"mean_charges_e": {"Rh": -0.75, "Zn": 0.21, "In": 0.34}, "charges_of_unlike_sites_e": {"Zn1": 0.26, "Zn2": 0.15}, "mean_basin_volumes_Å3": {"Rh": 18.7, "Zn": 13.0, "In": 16.6}}, "structure": {"cell": {"a": 3.859, "c": 8.228}, "sites": [["Rh", "2a", 0, 0, 0], ["Zn", "2b", 0, 0, 0.5], ["Zn", "2c", 0, 0.5, 0.25], ["In", "2d", 0, 0.5, 0.75]], "relaxed_in": "r²SCAN", "starting_structure": "a calculated one from the Alexandria database"}, "ground_state": {"method": "r²SCAN", "program": "our DFT code", "energy_above_hull_meV_per_atom": 94, "magnetic_order": "none"}, "run_times": {"this_property": ["Our DFT code, r²SCAN single point with Bader charges (4 atoms, 3,456 k-points): 22 s on 4 vCPUs (AMD EPYC)."]}}